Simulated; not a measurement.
{"formula": "Ti2Mn", "space_group": "I4/mcm", "property": "relaxed structure and formation energy", "method": {"name": "r²SCAN", "program": "dft", "known_error": "On magnetic metals in our tests, it missed measured formation enthalpies by 0.08 eV per atom and volumes by 2% on average. Its competing phases and elements may have used any of our builds. Put on one zero, their energies agreed within 0.13 meV per atom in nine of ten, but about one magnetic run in fifty ended in another state."}, "notes": ["The hull is built from a list of measured and predicted phases of these elements, in the same method. Most of those were relaxed by a learned potential and then loosely by DFT, which in a few left the potential's cell as it was.", "In our tests the cohesive energies of 22 transition metals missed by 0.4 eV per atom on average, and a compound carries its elements' errors in proportion.", "The states at the Fermi level are averaged over about 0.1 eV.", "The formation energy is relative to ω-Ti (lower in r²SCAN than its usual form) and antiferromagnetic δ-Mn (lower in r²SCAN than its usual form).", "r²SCAN can give a metal moments that are too large, or that the real one lacks, and can choose the wrong order."], "structure": {"cell": {"a": 6.094, "c": 5.264}, "sites": [["Ti", "8h", 0.1668, 0.6668, 0], ["Mn", "4a", 0, 0, 0.25]], "relaxed_in": "r²SCAN", "before_relaxation": {"source": "a guess, made by putting other elements into a known structure and scaling its cell", "space_group": "I4/mcm", "cell": {"a": 6.065, "c": 4.973}, "sites": [["Ti", "8h", 0.163, 0.663, 0], ["Mn", "4a", 0, 0, 0.25]]}}, "values": {"formation_energy_eV_per_atom": 0.022, "energy_above_hull_meV_per_atom": 105, "cohesive_energy_eV_per_atom": 4.18, "band_gap_eV": 0.0, "states_at_fermi_level_per_eV_per_atom": 0.87, "unenhanced_sommerfeld_coefficient_mJ_per_K2_per_mol_of_atoms": 2.06, "density_g_per_cm3": 5.12, "volume_Å3_per_atom": 16.29, "magnetic_order": "ferrimagnetic", "kind_of_order_is_decided_in_this_method": true, "net_moment_μB_per_formula_unit": 0.5, "dimensions_of_bonding": 3, "is_polar": false, "nearest_neighbours_Å": {"Ti–Mn": 2.62}, "neighbours": {"Ti": "4 Mn at 2.62 Å and 11 Ti at 2.88 to 3.33 Å", "Mn": "8 Ti at 2.62 Å and 2 Mn at 2.63 Å"}, "lowest_mixture_of_other_formulas": [{"formula": "TiMn", "space_group": "Pm-3m", "share_of_atoms": 0.667, "formation_energy_eV_per_atom": -0.124, "structure_is_by_analogy": true}, {"formula": "Ti", "share_of_atoms": 0.333}], "energy_above_that_mixture_meV_per_atom": 105}, "notes_on_the_results": {"notes": ["DFT reaches this structure both by itself and after a learned potential has taken the relaxation's first steps. No distortion of lower symmetry was looked for, except any that an order of spins or orbitals brings, so the crystal may be unstable against one.", "Another structure of this formula, one from OQMD in space group Cmcm, lies 85 meV per atom below the crystal. That structure has a formation energy of −0.063 eV per atom and 14.5 Å³ per atom, and is listed with 6 atoms in its primitive cell. On its own mesh of k-points, that structure's gap is zero in r²SCAN."]}, "run_times": {"relaxation_and_ground_state": ["The learned potential PET-OMat, first guess at the structure, which DFT may not use (6 atoms): 9 s on 4 vCPUs (AMD EPYC).", "r²SCAN single point, 3 runs (6 atoms, spin-polarised): from 28 s to 1.8 min (both of those: 5×5×5 k-mesh) on 4 vCPUs (Intel Xeon), summing to 2.8 min.", "r²SCAN relaxation, 3 runs (spin-polarised): from 5 s (12 atoms, 180 k-points, 2 steps) to 16 s (12 atoms, 180 k-points, 6 steps) on 16 vCPUs, summing to 33 s.", "r²SCAN relaxation (6 atoms, 192 k-points, spin-polarised, 5 steps): 16 s on 4 vCPUs (Intel Xeon).", "r²SCAN single point, 18 runs: from 8 s (6 atoms, 8×8×8 k-mesh, light settings) to 46 s (6 atoms, 8×8×8 k-mesh, spin-polarised, light settings) on 4 vCPUs (Intel Xeon), summing to 7.0 min.", "r²SCAN single point, 4 runs (12 atoms, spin-polarised): from 7 s (256 k-points, light settings) to 17 s (448 k-points) on 16 vCPUs (Intel Xeon), summing to 55 s.", "r²SCAN single point with band energies (6 atoms, 864 k-points, bands at 216 k-points, spin-polarised): 11 s on 16 vCPUs (Intel Xeon).", "Together these used 67 vCPU-minutes."]}}